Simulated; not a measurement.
{"step": "BC* → B* + C*", "face": "CoAl(110)", "about": "Part of a survey of atoms and small clusters of C, B, Si and P, some with N or O, which a precursor or co-reactant might leave in the thermal atomic layer deposition of CoAl on itself. The slab was cut from the crystal at rev-vdW-DF2's lattice (a = 2.839 Å), and is 6.2 Å thick, with its lowest 50% of atoms held and Al and Co outermost. It's the face that NiAl and RhAl have lowest in rev-vdW-DF2, and its surface energy is 5% above that of CoAl's own lowest, (210), at the middle of the film's range of chemical potentials. In rev-vdW-DF2's tests of this slab with Cl, CO and an adatom, a finer k-mesh than the energies' moved an energy of adsorption by up to 0.02 eV (0.8%), a wider cell (where the site was the same) by 0.006 eV (0.3%), and more held layers by 0.04 eV (1.9%), where the percentages are of those energies' mean size. The clean slab has no moment in rev-vdW-DF2, but r²SCAN+rVV10 has a magnetic state that is 41 meV an atom lower, which isn't used.", "method": "Plane-wave PAW DFT in our DFT code. rev-vdW-DF2 made the structures and vibrations, from starts that learned potentials proposed, and r²SCAN+rVV10, optB88-vdW and RPBE are single points on those structures. optB88-vdW is close kin to rev-vdW-DF2, so their agreement shows little, and RPBE has no dispersion, so it binds large fragments too weakly. A star marks what is adsorbed. Each fragment is alone in its cell on a clean face, where a film that grows is crowded and rough. Energies are electronic, with no zero-point energy unless they say so. The slab is Al32Co32, with its lowest 32 atoms held, in a cell of 0.91 nm² by 20 Å, with a dipole correction. Its k-mesh is 2×2 shifted for structures and 3×3 shifted for energies, which are extrapolated from a Gaussian smearing of 0.2 eV. Each energy had a search for lower electronic states. rev-vdW-DF2's also tested for a magnet, and the other methods have spin only where it found one. Wavenumbers are with the slab held still, so by the reduced mass the stretch of a bond to one of its atoms is too low, by up to about half where that atom is much the lighter. Reactants and products are each at their lowest found, and apart, from runs that aren't among those timed here. Atoms count as bonded within 1.22 times the sum of their covalent radii plus 0.1 Å, and hollows of different stacking aren't told apart.", "search": "The learned potential PET-MAD began 18 scans and 40 guesses with the bonds half made, and refined the lowest, which it also tried at 24 other places. Another learned potential climbed from 32 copies of the lowest tops. DFT tried 2 of the lowest paths, and a lower one may exist. Moves between sites and conformers are taken to be faster than the step. One calculator jumped between all these structures, which is the likely cause of any warning on its trajectory's energy.", "known_errors": ["Against 15 barriers of small molecules on Ru, Rh, Ir and NiAl, derived from measurements (three are those of functionals that match molecular beams, one of them RPBE), the mean absolute error was 0.41 eV (46% of the mean size) in rev-vdW-DF2, 0.50 (55%) in r²SCAN+rVV10, 0.35 (39%) in optB88-vdW and 0.16 (18%) in RPBE. On average rev-vdW-DF2 put the 7 from the gas 0.56 eV (77%) too low, the 5 splittings on the surface 0.29 eV (31%) too low and the 3 recombinations 0.28 eV (22%) too high. In rev-vdW-DF2, 29 differences between them of over 0.2 eV (0.87 on average) were 58% off, and 86% had the right sign. So rev-vdW-DF2 missed our pass mark (0.2 eV and 25%, with differences under 50% off and 85% right in sign). RPBE met it. Trends between faces are barely tested. No measured case had a halogen, a precursor or a large ligand, or was on Mo or a silicide.", "No measured case had B, Si, P, a bare cluster or a C–C scission, and the error in an energy of formation grows with each atom.", "A random 162 steps were searched again on PET-MAD alone, about three times as hard and from another seed. In rev-vdW-DF2 its top was over 0.1 eV lower (about 14% of a typical barrier) in 24, and that much higher in 11. Only 10 of the lower ones were converged saddles that lead to the products, and those were at most 0.5 eV lower.", "As a test of the program alone, VASP made r²SCAN+rVV10 single points on the same structures for 1099 steps of smaller fragments without spin. Its barriers differed from our DFT code's by a mean 0.004 eV (0.6% of their mean size), and by at most 0.03."], "outcome": "The top is a saddle that was converged on DFT's forces, with a negative curvature along its mode. DFT relaxations from its two sides gave the structures before and after it. Those could stop at 0.05 eV/Å, so either may be a shelf and no true minimum.", "top_above_the_reactants_eV": {"rev-vdW-DF2": 0.78, "r²SCAN+rVV10": 0.83, "optB88-vdW": 0.83, "RPBE": 1.13, "range": "0.35 eV, 39% of their mean size (0.05 eV without RPBE)"}, "reaction_energy_eV": {"rev-vdW-DF2": -0.75, "r²SCAN+rVV10": -0.92, "optB88-vdW": -0.67, "RPBE": -0.57, "range": "0.35 eV, 48% of their mean size (0.25 eV without RPBE)", "signs": "agree"}, "rates": {"about": "By transition-state theory, at kT/h over the highest in free energy of the top and the two sides, with no tunnelling, diffusion or count of equivalent paths. Where two fragments meet, a constant is per site, and is to be multiplied by both coverages. The adsorbate's atoms vibrate harmonically on a rigid slab, with imaginary modes and those under 50 cm⁻¹ raised to that, which understates the entropy of what is loosely bound.", "°C": [200, 300, 400], "forward": {"rev-vdW-DF2_zero_point_change_to_the_top_eV": -0.03, "rev-vdW-DF2_prefactor_over_the_top_at_300_°C_per_s": "6.2e+12", "log10_rate_constant_per_s": {"rev-vdW-DF2": [4.8, 6.2, 7.2], "r²SCAN+rVV10": [4.3, 5.8, 6.8], "optB88-vdW": [4.2, 5.7, 6.8], "RPBE": [1.0, 3.1, 4.6], "range": [3.8, 3.1, 2.6], "range_without_RPBE": [0.6, 0.5, 0.4]}}, "backward": {"rev-vdW-DF2_zero_point_change_to_the_top_eV": -0.03, "rev-vdW-DF2_prefactor_over_the_top_at_300_°C_per_s": "7.8e+12", "log10_rate_constant_per_s": {"rev-vdW-DF2": [-3.1, -0.3, 1.7], "r²SCAN+rVV10": [-5.4, -2.2, 0.1], "optB88-vdW": [-2.8, 0.0, 1.9], "RPBE": [-4.9, -1.8, 0.4], "range": [2.6, 2.2, 1.8], "range_without_RPBE": [2.6, 2.2, 1.8]}}}, "in_rev-vdW-DF2": {"apart": {"BC*": "B to 1 Al and 2 Co; C to 2 Al and 1 Co", "B*": "B to 2 Al and 2 Co", "C*": "C to 3 Al and 2 Co"}, "along_the_path": {"before": {"eV_against_the_top_on_the_structures_mesh": -0.56, "parting_B1–C2_Å": 1.58, "bonded": "B to 3 Al and 2 Co; C to 2 Al and 3 Co"}, "top": {"eV_against_the_top_on_the_structures_mesh": 0.0, "parting_B1–C2_Å": 2.27, "bonded": "B to 3 Al and 2 Co; C to 2 Al and 3 Co"}, "after": {"eV_against_the_top_on_the_structures_mesh": -0.21, "parting_B1–C2_Å": 2.78, "bonded": "B to 3 Al and 2 Co; C to 2 Al and 3 Co"}}, "at_the_top": {"bonds_to_the_slab_Å": {"B1–Co(s)": [1.82, 1.84], "B1–Al(s)": [2.16, 2.17, 2.46], "C2–Co(s)": [1.84, 1.86, 2.02], "C2–Al(s)": [1.95, 1.97]}, "bader_charge_e": "not given, as its basins were doubtful", "work_function_eV": {"clean": 5.0, "with_it": 4.88}, "d_band_centre_of_the_bonded_atoms_when_clean_eV": -0.78, "largest_move_of_a_slab_atom_Å": 0.71, "wavenumbers_cm-1": "245 328 488 606 730 759", "structure_Å": "B1 0.00 0.00 0.43; C2 -2.22 -0.02 -0.04; Al(s) 0.15 0.00 -2.02; Al(s) -1.35 1.69 0.40; Al(s) 1.76 -1.19 -0.01; Co(s) 1.10 1.35 -0.08; Co(s) -1.01 -1.41 -0.20; Co(s) -2.29 -0.08 -2.07; Al(s) -3.43 -1.52 0.25; Co(s) -3.75 1.02 -0.19"}}, "doubts": ["Some of these results are doubtful; see the notes after them."], "notes_on_the_results": {"doubts": ["On a rigid slab the saddle has no imaginary mode, so its lowest one is left out of the rates."]}, "run_times": ["a search for a fragment's poses with the learned potential PET-MAD (66 atoms): 68 s on 16 vCPUs (AMD EPYC).", "a search for a step's saddles with the learned potential PET-MAD (66 atoms): 790 s on 16 vCPUs (Intel Xeon).", "rev-vdW-DF2 search for a saddle and its ends in our DFT code, with the learned potential PET-MAD choosing the steps (66 atoms): 735 s on 16 vCPUs (Intel Xeon).", "rev-vdW-DF2 relaxation of a slab in our DFT code (64 atoms): 17 s on 16 vCPUs (AMD EPYC).", "rev-vdW-DF2 single point on a slab in our DFT code, with a search for lower electronic states, 3 runs (64 to 66 atoms): 13 to 233 s each on 16 vCPUs (AMD EPYC).", "r²SCAN+rVV10 single point on a slab in our DFT code, with a search for lower electronic states, 2 runs (64 to 66 atoms): 59 to 79 s each on 16 vCPUs (AMD EPYC).", "optB88-vdW single point on a slab in our DFT code, with a search for lower electronic states, 2 runs (64 to 66 atoms): 28 to 50 s each on 16 vCPUs (AMD EPYC, Intel Xeon).", "RPBE single point on a slab in our DFT code, with a search for lower electronic states, 2 runs (64 to 66 atoms): 27 to 64 s each on 16 vCPUs (AMD EPYC, Intel Xeon).", "searches for saddles and their ends with a learned potential, and not DFT (66 atoms): 7 s on one shared H100.", "rev-vdW-DF2 force constants of an adsorbate by finite differences in our DFT code (66 atoms): 109 s on 16 vCPUs (AMD EPYC)."]}